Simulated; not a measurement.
{"formula": "BiMg2VO6", "space_group": "Pnma", "property": "electronic permittivity and Born charges", "method": {"name": "HSE06 perturbation theory, with the ions held, on the structure from r²SCAN", "program": "dft", "known_error": "In our tests of HSE06 on 19 crystals without moments, the electronic permittivity was typically 2% from the measured one, and at worst 35% too low."}, "notes": ["The indices and the reflectance, at normal incidence, hold well below the gap and above the vibrations, and the polarisability is by Clausius and Mossotti's relation. A single permittivity is a mean over directions, and the single index and the reflectance follow from the mean electronic permittivity. The principal indices are listed lowest first, and the birefringence is their spread.", "Tensors have x along a and y in the plane of a and b, and a Born tensor is that of the atom at its site's listed position, with a row for each direction of the field. An element's sites are numbered in the structure's order.", "The structure's stability wasn't tested in HSE06.", "The values leave out spin–orbit coupling.", "The remaining notes are on the crystal's structure and ground state.", "With spin–orbit coupling a gap in r²SCAN is usually too narrow, so it needn't be nearer the real one than the gap without."], "caution": "Some of these results are doubtful; see the notes after them.", "values": {"electronic_permittivity": 3.62, "refractive_index": 1.9, "principal_refractive_indices": [1.854, 1.861, 1.991], "birefringence": 0.137, "reflectance_below_the_gap": 0.097, "electronic_polarisability_Å3_per_formula_unit": 14.7, "electronic_permittivity_tensor": [[3.46, 0, 0], [0, 3.97, 0], [0, 0, 3.44]], "born_charges_e": [{"site": "Bi", "mean": 3.48, "tensor": [[2.95, 0, 0.45], [0, 4.78, 0], [0.37, 0, 2.69]]}, {"site": "Mg1", "mean": 2.36, "tensor": [[2.26, 0, 0.47], [0, 2.28, 0], [0.13, 0, 2.55]]}, {"site": "Mg2", "mean": 2.37, "tensor": [[2.2, 0, -0.28], [0, 2.38, 0], [-0.15, 0, 2.53]]}, {"site": "V", "mean": 3.63, "tensor": [[3.42, 0, 0.39], [0, 3.87, 0], [0.01, 0, 3.61]]}, {"site": "O1", "mean": -1.76, "tensor": [[-1.51, 0, 0.32], [0, -0.89, 0], [0.68, 0, -2.88]]}, {"site": "O2", "mean": -1.87, "tensor": [[-2.24, 0, -1.07], [0, -1.24, 0], [-1.09, 0, -2.12]]}, {"site": "O3", "mean": -2.1, "tensor": [[-1.78, 0.33, -0.03], [1.14, -2.72, 0.09], [-0.01, 0.13, -1.8]]}, {"site": "O4", "mean": -2.01, "tensor": [[-1.76, 0.85, 0.09], [1.17, -2.86, -0.11], [0.08, -0.19, -1.4]]}]}, "structure": {"cell": {"a": 12.247, "b": 5.451, "c": 7.909}, "sites": [["Bi", "4c", 0.0924, 0.25, 0.0121], ["Mg", "4c", 0.4062, 0.25, 0.1871], ["Mg", "4c", 0.4157, 0.25, 0.8014], ["V", "4c", 0.1985, 0.25, 0.4802], ["O", "4c", 0.2587, 0.25, 0.2888], ["O", "4c", 0.2938, 0.25, 0.6341], ["O", "8d", 0.0069, 0.5028, 0.8298], ["O", "8d", 0.1173, 0.5087, 0.4932]], "relaxed_in": "r²SCAN", "starting_structure": "a calculated one from the Materials Project"}, "ground_state": {"method": "r²SCAN", "program": "dft", "energy_above_hull_meV_per_atom": 4, "magnetic_order": "none"}, "notes_on_the_results": {"notes": ["Those differ slightly, which adds to the error of any difference between the runs, and can by itself fail a check.", "The field's k-mesh was a little too coarse. So HSE06's response is corrected by two thirds of the change that r²SCAN shows from that mesh to a converged one, since HSE06's electronic permittivity changed by about that share in our tests. Uncorrected, the mean electronic permittivity is 3.60.", "The remaining notes are on the crystal's structure and ground state.", "The ground state's band edges weren't searched for again with spin–orbit coupling, so its gap with that may be too wide.", "Without spin–orbit coupling, a wide gap in r²SCAN of an oxide of Bi is typically within about 10% of the measured edge of absorption."]}, "run_times": {"this_property": ["HSE06 single point (40 atoms, 6 k-points): 20 s on 16 vCPUs (AMD EPYC).", "HSE06 DFPT permittivity and Born charges with their ground state (40 atoms, 6 k-points): 20 min on 16 vCPUs (AMD EPYC).", "r²SCAN DFPT permittivity and Born charges with their ground state (40 atoms, 6 k-points): 2.5 min on 16 vCPUs (AMD EPYC).", "r²SCAN DFPT permittivity and Born charges with their ground state (40 atoms, 24 k-points, further k-points of its own for the field's response): 54 s on 16 vCPUs (AMD EPYC).", "Together these used 6.4 vCPU-hours."]}}